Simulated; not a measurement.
{"formula": "Rh3Bi2Te2", "space_group": "P2_1/c", "property": "relaxed structure and formation energy", "method": {"name": "r²SCAN", "program": "dft", "known_error": "On compounds other than oxides and halides in our tests, it missed measured formation enthalpies by 0.06 eV per atom and volumes by 1.6% on average. Its competing phases and elements may have used any of our builds. Put on one zero, their energies agreed within 0.13 meV per atom in nine of ten, but about one magnetic run in fifty ended in another state."}, "notes": ["A learned potential took the relaxation's first steps, and DFT finished it. No distortion of lower symmetry was looked for, except any that an order of spins or orbitals brings, so the crystal may be unstable against one.", "The values with spin–orbit coupling rest on a further run, with no atom moved. All the others leave it out. In our tests on four compounds of Pb, formation energies lay 0.12 eV per atom below measured enthalpies on average without the coupling, and 0.03 below with it.", "The hull is built from a list of measured and predicted phases of these elements, in the same method. Most of those were relaxed by a learned potential and then loosely by DFT, which in a few left the potential's cell as it was.", "In our tests the cohesive energies of 22 transition metals missed by 0.4 eV per atom on average, and a compound carries its elements' errors in proportion.", "Without spin–orbit coupling, which lowers free atoms of Tl, Pb, Bi and Po, the cohesive energy is too high.", "The states at the Fermi level are averaged over about 0.1 eV.", "A label such as Rh1 counts that element's sites, in the structure's order.", "The formation energy is relative to fcc Rh, rhombohedral Bi and trigonal Te."], "structure": {"cell": {"a": 6.841, "b": 6.982, "c": 7.013, "beta": 107.91}, "sites": [["Rh", "2a", 0, 0, 0], ["Rh", "4e", 0.2709, 0.0197, 0.7471], ["Bi", "4e", 0.132, 0.6577, 0.8808], ["Te", "4e", 0.3658, 0.1577, 0.1164]], "relaxed_in": "r²SCAN", "before_relaxation": {"source": "a calculated one from the Alexandria database", "space_group": "P2_1/c", "cell": {"a": 6.868, "b": 7.034, "c": 7.055, "beta": 107.53}, "sites": [["Rh", "2a", 0, 0, 0], ["Rh", "4e", 0.2712, 0.0193, 0.7487], ["Bi", "4e", 0.1341, 0.6571, 0.8817], ["Te", "4e", 0.3663, 0.1576, 0.1181]]}}, "values": {"formation_energy_eV_per_atom": -0.295, "energy_above_hull_meV_per_atom": 64, "cohesive_energy_eV_per_atom": 3.93, "band_gap_eV": 0.0, "states_at_fermi_level_per_eV_per_atom": 0.76, "unenhanced_sommerfeld_coefficient_mJ_per_K2_per_mol_of_atoms": 1.79, "density_g_per_cm3": 10.23, "volume_Å3_per_atom": 22.77, "magnetic_order": "none", "formation_energy_with_spin_orbit_eV_per_atom": -0.264, "band_gap_with_spin_orbit_eV": 0.0, "states_at_fermi_level_with_spin_orbit_per_eV_per_atom": 0.73, "dimensions_of_bonding": 3, "is_polar": false, "nearest_neighbours_Å": {"Rh–Te": 2.59, "Rh–Bi": 2.75}, "neighbours": {"Rh1": "2 Te at 2.62 Å, 4 Bi at 2.77 Å and 2 Rh at 2.94 Å", "Rh2": "3 Te (1 at 2.59, 1 at 2.65 and 1 at 2.68 Å), 3 Bi (1 at 2.75, 1 at 2.79 and 1 at 2.95 Å) and 1 Rh at 2.94 Å", "Bi": "5 Rh at 2.75 to 2.95 Å, 3 Te (1 at 3.56, 1 at 3.65 and 1 at 3.66 Å) and 1 Bi at 3.57 Å [4 more Te at 3.98 to 4.10 Å]", "Te": "4 Rh at 2.59 to 2.68 Å and 3 Bi (1 at 3.56, 1 at 3.65 and 1 at 3.66 Å)"}, "lowest_mixture_of_other_formulas": [{"formula": "BiRhTe", "space_group": "P2_13", "share_of_atoms": 0.857, "formation_energy_eV_per_atom": -0.419, "structure_is_from": "the Materials Project"}, {"formula": "Rh", "share_of_atoms": 0.143}], "energy_above_that_mixture_meV_per_atom": 64}, "notes_on_the_results": {"notes": ["Through its 2 Te, Rh1 shares corners with 6 Rh (Rh–Te–Rh 68 to 128°) and 6 Bi. Through its 3 Te, Rh2 shares edges with 1 Rh and 1 Bi, and corners with 7 Rh (Rh–Te–Rh 68 to 131°) and 7 Bi. Through its 3 Te, Bi shares an edge with 1 Rh, and corners with 10 Rh and 6 Bi (Bi–Te–Bi 69 to 142°).", "Another structure of this formula, one built by analogy with a form of Rh₃Bi₂S₂, in space group C2/m, is level with the crystal, and its volume is about 7% larger.", "No lower state came from starting with parallel or opposed spins."]}, "run_times": {"relaxation_and_ground_state": ["The learned potential PET-MAD, first guess at the structure, which DFT may not use (14 atoms): 11 s on 4 vCPUs (Intel Xeon).", "r²SCAN single point, 3 runs (14 atoms): from 15 s (5×5×5 k-mesh, light settings) to 32 s (36 k-points, spin-polarised) on 4 vCPUs (Intel Xeon), summing to 72 s.", "r²SCAN single point, 10 runs: from 11 s to 44 s (both of those: 14 atoms, 5×5×5 k-mesh, spin-polarised, light settings) on 16 vCPUs, summing to 3.4 min.", "r²SCAN relaxation (14 atoms, 150 k-points, 7 steps): 30 s on 16 vCPUs (Intel Xeon).", "r²SCAN single point with band energies (14 atoms, 144 k-points, bands at 222 k-points): 41 s on 16 vCPUs (Intel Xeon).", "r²SCAN single point with density of states (14 atoms, 72 k-points, 576-point k-mesh for the density of states): 18 s on 16 vCPUs (Intel Xeon).", "r²SCAN+SOC single point with density of states (14 atoms, 72 k-points, 576-point k-mesh for the density of states): 2.2 min on 16 vCPUs (Intel Xeon).", "Together these used 2.0 vCPU-hours."]}}